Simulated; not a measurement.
{"what": "Modifying a surface, as before an etch: OH replaced by Br, on hydroxylated anatase TiO₂(001), with 4.7 terminal OH per nm²", "coverage": "6 exchanges in the cell, which is 4.7 per nm², or 2/3 for each (1×1) cell of the unreconstructed face", "series": "The coverage changes, through 1, 2, 4 and 6 in the cell.", "method": "Plane-wave PAW DFT in our DFT code, with a smooth cutoff centred on 570 eV, a Γ-centred 2×2 mesh, a dipole correction, and Gaussian smearing of 0.02 eV, extrapolated to zero. Slabs and gases were relaxed in r²SCAN+rVV10. RPBE, rev-vdW-DF2 and HSE06 are single points on the r²SCAN+rVV10 structures and lattice, and of those only rev-vdW-DF2 has dispersion. The cell keeps the untreated lattice, so a modified layer can be strained. Energies have no zero-point, thermal or spin–orbit terms, and none is a barrier. Each slab's energy had a search for lower electronic states, spin-polarised ones included (a lighter one in HSE06). Each gas is the lowest of a few shapes, in each functional's own lowest spin, which needn't be the measured ground state.", "starting_surface": "Ti₃₆H₁₂O₇₈, over 128.3 Å². The slab was cut from the bulk crystal, with 4 trilayers, of which the lowest 2 are held. Split water has opened every third row of its Ti–O–Ti bridges, at places that were sought with the learned potential PET-MAD and ranked in r²SCAN+rVV10. Its back has the same ending, which is held too. The spacing of the opened rows is this cell's, and the slab leaves out the real clean face's reconstruction. One OH in six gives no hydrogen bond.", "search": "Basin hopping with short anneals, on the learned potentials PET-MAD-XS and PET-MAD-S (1.6), which have no spin, tried 6,909 structures, with the added atoms on the surface, in its bonds and beneath it. The lowest structures with other added elements were also tried here, first on a learned potential. The surface's own atoms could move, but none was added or lost beyond the exchange, which fixes only the net composition. A structure didn't count if a molecule had come off (but for a hydride that hydrogen bonds hold), if two like added atoms had bonded, if one lay among the held atoms, or if it stood over 6 Å above the starting top. DFT calculated 16 of them and relaxed 13, with PET-MAD-S choosing the optimiser's steps. The lowest in this cell needn't be the real surface's form, nor one that it can reach.", "known_errors": "This surface's values haven't been checked against measurements. On elemental metals, r²SCAN+rVV10 overbound 14 measured adatoms by a mean 12% of their bonds (0.41 eV), and RPBE erred by 5%. Against nine measured enthalpies of reactions among main-group gases, the bare electronic energies were off by a mean 2% (0.16 eV) in r²SCAN+rVV10, 8% in RPBE, 5% in rev-vdW-DF2 and 2% in HSE06. Against four of tungsten's fluorides, which also lack spin–orbit coupling, r²SCAN+rVV10 overbound by a mean 7% (0.9 eV). Removal energies haven't been checked against measurements, and aren't etch rates. They can jump by several eV between coverages, with how well the hole heals. Of about 1,600 whose remaining atoms another calculation also reached, a fifth were over 10% lower with the rest in its lowest known form. RPBE's removal energies can be far below the others'. In one test each on Si, TiN and HfO₂, relaxing the slabs in RPBE at its own volume raised them by 1, 5 and 19% (up to 0.65 eV), which closed under a fifth of that difference. A second search, twice as hard and from another seed, ended over 0.05 eV a cell above or below the first in 3 of 78 plain overlayers, and in 33 of 76 rebuilt layers. Those 33 differed by a median 3% of the mean reaction energy (0.04 eV), and four by over 10%. On the same structures and one k-point, VASP differed from our DFT code by a mean 0.7% in both 173 reaction energies (0.01 eV) and 100 removal energies (0.03 eV).", "lowest_structure_in_r²SCAN+rVV10": "The added atoms lie on the surface, and break none of its back bonds.", "reaction_energies_eV (negative is downhill)": [{"reaction": "OH(surface) + HBr(g) → Br(surface) + H₂O(g)", "mean_from_the_starting_surface": {"r²SCAN+rVV10": -0.09, "RPBE": 0.06, "rev-vdW-DF2": -0.05, "HSE06": 0.03}, "methods_on_its_sign": "they disagree, though the two with dispersion agree", "mean_from_4_to_6_in_the_cell": {"r²SCAN+rVV10": -0.07, "RPBE": 0.11, "rev-vdW-DF2": -0.03, "HSE06": 0.06}}, {"reaction": "OH(surface) + 1/2 Br₂(g) → Br(surface) + 1/2 O₂(g) + 1/2 H₂(g)", "mean_from_the_starting_surface": {"r²SCAN+rVV10": 1.87, "RPBE": 1.95, "rev-vdW-DF2": 1.93, "HSE06": 2.1}, "methods_on_its_sign": "they agree"}], "taking_off_an_atom": {"about": "The energy to take one atom of the surface into the gas, alone or with ligands from within 5 Å. PET-MAD-S ranked up to 12 unlike atoms that have enough within that reach, mostly with only their own and the nearest others, and DFT relaxed what the easiest of those left behind. That had no further search, so each value is an upper bound on its reaction's energy in this cell. A lone atom was taken from a modified site. Bonds and moves are net changes, since a like atom can drop into the hole. Only these products were tried.", "from_this_surface": [{"leaves_as": "TiBr₄(g)", "its_unpaired_electrons_in_r²SCAN+rVV10": 0, "energy_eV": {"r²SCAN+rVV10": 6.36, "RPBE": 3.16, "rev-vdW-DF2": 5.53, "HSE06": 4.98}, "methods_on_the_sign": "they agree", "bonds_cut": {"Ti–O": 4, "Ti–Br": 5}, "its_ligands": "It had 1 of its 4 ligands, and took 3 from other atoms.", "atoms_tried": 1, "largest_move_of_the_rest_Å": 1.54}]}, "the_modified_layer": {"about": "All in r²SCAN+rVV10, as means over each group. For the surface's own atoms, two numbers are the values before and after the modification. Bonds are judged by distance. A back bond joins two of the starting surface's atoms, other than H and terminal groups, and counts as broken once it's 25% longer or another atom has gone into it. ICOHP (more negative for a stronger covalent bond, and not a bond energy) and the bond order ICOBI come from our DFT code's own, still provisional projection, and compare only between bonds of the same elements. Bader's charges are left out where their basins are in doubt. Löwdin's depend on the projection, and show only trends.", "added_atoms": [{"atoms": "3 Br, bonded to 1 Ti", "height_over_those_Å": 2.4, "Bader_charge_e": -0.49, "Löwdin_charge_e": -0.26, "Br–Ti": {"length_Å": 2.397, "ICOHP_eV": -4.18, "ICOBI": 1.03}}, {"atoms": "3 Br, bonded to 2 Ti", "height_over_those_Å": 1.62, "Bader_charge_e": -0.61, "Löwdin_charge_e": -0.33, "Br–Ti": {"length_Å": 2.636, "ICOHP_eV": -2.52, "ICOBI": 0.48}}], "lowest_and_highest_added_atom_over_the_starting_top_Å": [-0.83, 0.24], "mean_distance_to_the_nearest_like_added_atom_Å": {"Br": 4.34}, "the_surface's_atoms": [{"atoms": "9 Ti, bonded to 1 Br of the added atoms", "rise_Å": -0.02, "Bader_charge_e": [2.31, 2.26], "change_of_Löwdin_charge_e": -0.08, "back_bonds_an_atom": {"before": 4.3, "kept": 3.9, "lost_in_the_exchange": 0.4}, "kept_back_bonds": {"to": "O", "length_Å": [1.924, 1.925], "ICOHP_eV": [-4.52, -4.57], "ICOBI": [0.675, 0.7]}}], "broken_back_bonds_in_the_cell": 0}, "levels_eV": {"about": "The edges are the highest filled and lowest empty levels on the mesh, from the vacuum over the top face. The whole slab's are often states of its untreated back, so the upper half's take only levels with a third or more of their weight above about the starting slab's middle, and can jump by 1 eV or more as a level crosses that share. They are a thin slab's, which may be surface states, and aren't the bulk's ionisation energy or electron affinity.", "edges": {"r²SCAN+rVV10": {"before": {"whole_slab": [-7.97, -5.15], "upper_half": [-7.97, -5.15]}, "after": {"whole_slab": [-7.51, -5.85], "upper_half": [-7.51, -5.85]}}, "HSE06": {"before": {"whole_slab": [-8.77, -4.8], "upper_half": [-8.77, -4.8]}, "after": {"whole_slab": [-8.01, -5.47], "upper_half": [-8.01, -5.47]}}}, "rise_of_the_vacuum_level_over_the_held_atoms'_potential": {"r²SCAN+rVV10": 0.68, "RPBE": 0.69, "rev-vdW-DF2": 0.61, "HSE06": 0.64}}, "other_structures": {"others_that_r²SCAN+rVV10_relaxed_to_within_0.01_to_0.2_eV_a_cell": 2, "some_with_other_sites_or_bonds (which needn't be the next lowest)": [{"r²SCAN+rVV10_energy_above_this_one_eV_a_cell": 0.67, "added_atoms": "3 Br bonded to 1 Ti; 3 Br bonded to 2 Ti. Broken bonds of the surface's own: 2. New ones: 2."}]}, "structure": {"about": "Relaxed in r²SCAN+rVV10, in Cartesian Å, and without its 90 deepest atoms.", "cell": [[11.325, 0.0, 0.0], [0.0, 11.325, 0.0], [0.0, 0.0, 31.0]], "added": ["Br 3.74 5.62 14.03", "Br 7.54 9.39 14.03", "Br 11.32 1.85 14.02", "Br 11.31 7.51 12.97", "Br 3.77 11.30 12.96", "Br 7.54 3.72 12.96"], "others": ["O 7.62 0.00 11.74", "O 0.07 3.76 11.73", "O 3.70 3.69 11.73", "O 11.24 11.25 11.73", "O 3.85 7.54 11.73", "O 7.47 7.48 11.72", "Ti 3.77 5.62 11.63", "Ti 7.55 9.40 11.63", "Ti 11.32 1.85 11.62", "Ti 3.80 9.21 11.35", "Ti 7.52 5.81 11.34", "Ti 11.30 9.59 11.34", "Ti 0.02 5.43 11.34", "Ti 7.57 1.66 11.33", "Ti 3.75 2.03 11.33", "O 5.64 5.52 11.07", "O 1.88 9.40 11.06", "O 5.68 9.51 11.06", "O 1.90 5.71 11.06", "O 9.41 9.31 11.06", "O 9.43 5.61 11.06", "O 9.45 1.95 11.04", "O 1.86 1.74 11.04", "O 5.66 1.84 11.03"]}, "run_times": ["r²SCAN+rVV10 relaxation of the starting surface in our DFT code, with other functionals' single points (126 atoms): 705 s on 16 vCPUs (AMD EPYC).", "r²SCAN+rVV10 relaxations of a gas in our DFT code, with other functionals' single points, 6 runs (2 to 5 atoms): 29 to 800 s each on 8 vCPUs (AMD EPYC).", "r²SCAN+rVV10 relaxations with the treatment undone, in our DFT code (126 atoms): 477 s on 16 vCPUs (Intel Xeon).", "HSE06 single points in our DFT code, from r²SCAN+rVV10's states (126 atoms): 58 s on one H100.", "basin hopping on the learned potentials PET-MAD-XS and PET-MAD-S (1.6), 2 runs (120 atoms): 1,634 to 1,662 s each on 16 vCPUs (AMD EPYC, Intel Xeon).", "r²SCAN+rVV10 relaxations of a coverage's candidates in our DFT code, with other functionals' single points (120 atoms): 3,881 s on 16 vCPUs (AMD EPYC).", "relaxations with a learned potential, and not DFT (120 atoms): 2 s on one shared H100.", "r²SCAN+rVV10 relaxations of the surfaces that products leave behind, in our DFT code, with other functionals' single points (115 atoms): 793 s on 16 vCPUs (AMD EPYC).", "HSE06 single points in our DFT code, from r²SCAN+rVV10's states (120 atoms): 2,162 s on 32 vCPUs (AMD EPYC)."]}